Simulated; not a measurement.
{"formula": "Cu2In3Ga9", "space_group": "Immm", "property": "plasma frequency and Fermi velocity", "method": {"name": "r²SCAN", "program": "The DFT code and BoltzTraP2 26.3.1", "known_error": "In our tests on 28 metals, its plasma frequencies missed the measured ones by 13% in the median and were mostly too high, most of all in the magnets Fe and FeSn, at 1.7 and 2.6 times the measured."}, "notes": ["BoltzTraP2 interpolated the bands from 2494 irreducible k-points. The sums over the Fermi surface are at 300 K, without spin–orbit coupling. The plasma frequency is Drude's, unscreened. All electrons are taken to have one mean free path λ, which isn't calculated. Correlations that make electrons heavier are left out."], "values": {"plasma_frequency_eV": 6.53, "rms_fermi_velocity_1e5_m_per_s": 9.71, "resistivity_times_mean_free_path_1e-16_ohm_m2": 11.9, "lowest_plasma_frequency_eV": 6.05, "highest_plasma_frequency_eV": 7.15, "resistivity_times_mean_free_path_along_best_axis_1e-16_ohm_m2": 10.4, "resistivity_times_mean_free_path_along_worst_axis_1e-16_ohm_m2": 13.3}, "structure": {"cell": {"a": 4.195, "b": 10.41, "c": 11.913}, "sites": [["Cu", "4g", 0, 0.2828, 0], ["In", "2b", 0, 0.5, 0.5], ["In", "4j", 0.5, 0, 0.3232], ["Ga", "2c", 0.5, 0.5, 0], ["Ga", "8l", 0, 0.1263, 0.1646], ["Ga", "8l", 0, 0.2164, 0.3729]], "relaxed_in": "r²SCAN", "starting_structure": "a calculated one from the Alexandria database"}, "ground_state": {"method": "r²SCAN", "program": "dft", "energy_above_hull_meV_per_atom": 93, "magnetic_order": "none"}, "notes_on_the_results": {"notes": ["The plasma frequency is 7.15 eV along a, 6.34 along b and 6.05 along c, with a root mean square of 6.53. On their own k-mesh, these sums have 0.32 states per eV and atom at the Fermi level.", "The resistivity times λ is 10.4 × 10⁻¹⁶ Ω m² along a, 12.5 along b and 13.3 along c, with a harmonic mean of 11.9."]}, "run_times": {"this_property": ["r²SCAN single point with band energies, 10 runs (14 atoms, 192 k-points): from 8 s (bands at 60 k-points) to 2.1 min (bands at 1,247 k-points) on 16 vCPUs, summing to 7.1 min.", "BoltzTraP2, band interpolation and Boltzmann transport, 5 runs (14 atoms, 8 bands): from 14 s (60 irreducible k-points) to 65 s (2,494 irreducible k-points) on 4 vCPUs (AMD EPYC), summing to 2.3 min.", "Together these used 2.0 vCPU-hours."]}}